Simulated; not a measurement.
{"property": "formation energy and charge levels of a defect in a 2D semiconductor or insulator", "host": "monolayer HfS₂ (1T)", "formula": "HfS2", "defect": "Ge on a site of Hf", "symbol": "Ge_Hf", "series": ["Atoms on a site of Hf, in monolayer HfS₂, with what is put in changing", "Monolayers with Ge on the site of a cation, with the host changing"], "method": "Plane-wave PAW DFT in our DFT code, on a free-standing monolayer that repeats only in its plane, with no symmetry and no vibrations. r²SCAN+rVV10 made 67 rough relaxations in a cell of 36 sites at one k-point, from different sites, remade bonds, random moves and net spins, and from the lowest neutral shapes among 120 relaxations in a learned potential. The search had no starts from the learned potential PET-MAD. In 3,051 other cases its starts gave a neutral form over 0.1 eV (4% of a typical gap) below the other first starts' in 1.0%, and such a form of another defect in 2.4%. That test covered only neutral states. r²SCAN+rVV10 relaxed the lowest few at each charge in the main cell of 108 sites at Γ, and HSE06, which has no dispersion here, relaxed the lowest few of those, and each charge's shape at the next. r²SCAN+rVV10 also tried HSE06's lowest. rev-vdW-DF2 relaxed only r²SCAN+rVV10's lowest, or failing that HSE06's. Each of these three functionals has its own lattice, which is held. Forces were brought under 0.025 eV/Å. The charges from −2 to +2 were tried. The screened hybrid is a single point on HSE06's structure. It is r²SCAN with a share of exact exchange that follows the sheet's calculated screening, from 10% at short range to 100% at long range. Spin–orbit coupling is only in the values that name it, which are single points with any moment along the normal. Each listed charge's lowest state in the main cell was tested by our DFT code's search for lower electronic states. A charged cell is corrected to a lone defect by our own form of the dielectric-slab correction (after Komsa and others, Phys. Rev. X 4, 031044), with r²SCAN+rVV10's static polarisabilities and the far atoms' potentials.", "lab_check_and_known_error": "This kind missed its lab check for levels, sites and ionisation energies, and passed it for the type of doping. The levels were measured by tunnelling in Mo and W dichalcogenides on substrates, while these sheets are free, and are themselves uncertain by 0.1 to 0.35 eV. With spin–orbit shifts added, HSE06's one-electron levels missed 21 measured depths by 0.30 eV on average (14% of the gap, against a mark of 10%), mostly by being shallower, and ordered 87% of clearly different pairs rightly. Its charge transition levels missed 12 by 0.29 eV (15%), the screened hybrid's by 0.27 (14%), and both ordered only 55% rightly. HSE06 had the measured type of doping in 24 of 26 cases, and the site, shape or spin in 10 of 14, some of them measured on thicker crystals, and two hosts' ionisation energies missed by 3% on average. Before doubtful measurements were set aside those were 25 of 29, 10 of 15 and, for three hosts, 6%. No formation energy was checked against a measurement. In r²SCAN+rVV10, and mostly in Mo and W dichalcogenides, a cell about twice as large moved formation energies and levels by 0.02 eV on average (under 1% of the mean energy or gap), though a shallow carrier's can move by 0.2. In that functional VASP repeated 49 formation energies to 0.02 eV on average (0.7% of their mean size), and 99 levels to under 0.01 eV (0.3% of the gap). In 59 cases from across this kind, a search with three times the starts found an HSE06 state that was over 0.1 eV lower (4% of a typical gap) at 10 of 195 charges, by up to 0.85 eV, though at none in a Mo or W dichalcogenide.", "definitions": "A defect counts as named while its guests stay near their sites and no other atom leaves its own by most of a bond. Other defects of the same atoms, such as swaps, weren't searched in full. Charge transition levels are thermodynamic, between the lowest shapes and spins found at each charge, and include the weakly screened energy of charging a sheet in vacuum. Of the band gaps, only the screened hybrid's and G₀W₀'s have that energy too, so a level just beyond another method's edge (a negative depth) can be inside a free sheet's gap. The screened hybrid's depths can be a few tenths of an eV too large, as its gap is mostly wider than G₀W₀'s and lacks spin–orbit coupling. A substrate or a dielectric would narrow the gap, and make donors and acceptors shallower. A carrier spreads over the cell if its mean weight on the outer half of the atoms is over 60% of that on all. A charge that is only such a carrier isn't counted, and a method that doesn't hold a charge has no value for its levels. A defect that is positive at mid-gap acts as a donor, and one that is negative as an acceptor, while a neutral one may still be a deep trap. There two charges are given where a level lies within 0.1 eV, and a neutral defect's spread carrier counts as given up. The screening length is 2π times the in-plane polarisability. One-electron levels are Kohn–Sham eigenvalues above that method's valence band, aligned by the far atoms with no charge correction. They're among the ten bands on either side of the last filled one, less those that spread over the cell. Without spin or spin–orbit coupling each holds two electrons. HSE06's solid reservoirs have r²SCAN+rVV10's cells, which are scaled to its own minimum unless they hold layers, chains or molecules. In a limit that is rich in one of the host's elements, the monolayer sets the other's, and no further compound is considered. A method in which the monolayer is unstable against its elements has no such limits. Heights count from the bent sheet, and nearest atoms are in Å from the defect's middle, with z along the normal. Moments are Hirshfeld's. A small v is a vacancy.", "notes": ["Ge_Hf(0) is counted, in r²SCAN+rVV10 and the runs that start from it, with another shape. There: One Ge lies on a site of Hf, with 6 S at 2.44 Å."], "host_values": {"lattice_constants_Å": {"HSE06": [3.649], "r²SCAN+rVV10": [3.633], "rev-vdW-DF2": [3.629]}, "bonds_in_HSE06_Å": {"Hf–S": [2.55]}, "band_gap_eV": {"HSE06": 2.18, "screened hybrid": 3.05, "r²SCAN+rVV10": 1.63, "rev-vdW-DF2": 1.22, "r²SCAN+rVV10 with spin–orbit coupling": 1.56, "G₀W₀ from r²SCAN, on HSE06's structure": 3.04}, "valence_band_from_the_vacuum_eV": {"HSE06": -7.06, "screened hybrid": -7.5, "r²SCAN+rVV10": -6.71, "rev-vdW-DF2": -6.52, "r²SCAN+rVV10 with spin–orbit coupling": -6.64}, "static_screening_length_in_r²SCAN+rVV10_Å": 101.8, "carriers_trapped_by_the_perfect_sheet": {"about": "In the same cells and methods, the sheet with no defect was searched for a pair of holes or of electrons that traps itself, from joined atoms and broken bonds, and in HSE06 for a single carrier, from a few distortions. A positive depth means that they are lower trapped than in the band, and a negative one that the state is metastable. No barrier to trapping was calculated, and none of this was checked against a measurement.", "states": [{"carriers": "two holes", "structure_in_HSE06": "Of the host's atoms, these have drawn together: S–S from 3.65 to 2.09 Å. Of the host's atoms, these have drawn apart: Hf–S from 2.55 to 3.66 Å (×2). The sheet bends by 0.2 Å across the cell.", "transition": "(+2/0)", "above_the_valence_band_eV": {"HSE06": -0.27, "screened hybrid": 0.06, "r²SCAN+rVV10": -0.7}}]}, "formation_energy_eV_per_formula_unit": {"HSE06": -5.32, "r²SCAN+rVV10": -5.21, "rev-vdW-DF2": -4.72}}, "formation_energy_when_neutral_eV": {"caution": "Some of these results are doubtful; see the notes after them.", "from diamond-structure Ge and hcp Hf": {"HSE06": 5.26, "r²SCAN+rVV10": 5.27, "rev-vdW-DF2": 4.84}, "on the two limits": "They are lower bounds, since a guest's own compounds with the host's elements may form first, which can raise them by several eV.", "Hf-rich, with Ge from diamond-structure Ge": {"HSE06": 5.26, "r²SCAN+rVV10": 5.27, "rev-vdW-DF2": 4.84}, "S-rich, with Ge from diamond-structure Ge": {"HSE06": -0.06, "r²SCAN+rVV10": 0.07, "rev-vdW-DF2": 0.12}, "notes_on_the_results": {"caution": ["At the charge 0, r²SCAN+rVV10 has another shape or spin than HSE06, and rev-vdW-DF2 starts from that."]}}, "charge_with_the_Fermi_level_at_mid_gap": {"HSE06": "0", "screened hybrid": "0", "r²SCAN+rVV10": "0", "rev-vdW-DF2": "0"}, "charges_stable_within_the_gap": {"HSE06": [2, 0, -1, -2], "screened hybrid": [2, 0, -1, -2]}, "charge_transition_levels": [{"transition": "(+2/+1)", "from_the_vacuum_eV": {"HSE06": -6.6, "screened hybrid": -6.75}, "above_the_valence_band_eV": {"HSE06": 0.46, "screened hybrid": 0.75}, "below_the_conduction_band_eV": {"HSE06": 1.72, "screened hybrid": 2.31}, "notes_on_the_results": {"caution": ["In HSE06 the charge +1 is never the lowest (negative U)."]}}, {"transition": "(+1/0)", "caution": "Some of these results are doubtful; see the notes after them.", "from_the_vacuum_eV": {"HSE06": -7.18, "screened hybrid": -7.21}, "above_the_valence_band_eV": {"HSE06": -0.12, "screened hybrid": 0.29}, "below_the_conduction_band_eV": {"HSE06": 2.3, "screened hybrid": 2.76}, "notes_on_the_results": {"caution": ["In HSE06 the perfect sheet's own level for trapped holes is deeper than this one or within 0.2 eV of it, so in this step the defect holds them little better, if at all. At the charge 0, r²SCAN+rVV10 has another shape or spin than HSE06, and rev-vdW-DF2 starts from that. In HSE06 the charge +1 is never the lowest (negative U)."]}}, {"transition": "(0/-1)", "caution": "Some of these results are doubtful; see the notes after them.", "from_the_vacuum_eV": {"HSE06": -5.5, "screened hybrid": -5.55, "r²SCAN+rVV10": -5.59, "rev-vdW-DF2": -5.78, "r²SCAN+rVV10 with spin–orbit coupling": -5.59}, "above_the_valence_band_eV": {"HSE06": 1.56, "screened hybrid": 1.94, "r²SCAN+rVV10": 1.11, "rev-vdW-DF2": 0.74, "r²SCAN+rVV10 with spin–orbit coupling": 1.05}, "below_the_conduction_band_eV": {"HSE06": 0.62, "screened hybrid": 1.11, "r²SCAN+rVV10": 0.51, "rev-vdW-DF2": 0.48, "r²SCAN+rVV10 with spin–orbit coupling": 0.52}, "notes_on_the_results": {"caution": ["At the charge 0, r²SCAN+rVV10 has another shape or spin than HSE06, and rev-vdW-DF2 starts from that."]}}, {"transition": "(-1/-2)", "from_the_vacuum_eV": {"HSE06": -5.28, "screened hybrid": -5.3, "r²SCAN+rVV10": -5.24, "rev-vdW-DF2": -5.47, "r²SCAN+rVV10 with spin–orbit coupling": -5.24}, "above_the_valence_band_eV": {"HSE06": 1.78, "screened hybrid": 2.19, "r²SCAN+rVV10": 1.47, "rev-vdW-DF2": 1.05, "r²SCAN+rVV10 with spin–orbit coupling": 1.4}, "below_the_conduction_band_eV": {"HSE06": 0.4, "screened hybrid": 0.86, "r²SCAN+rVV10": 0.16, "rev-vdW-DF2": 0.17, "r²SCAN+rVV10 with spin–orbit coupling": 0.16}}, {"transition": "(+2/0)", "caution": "Some of these results are doubtful; see the notes after them.", "from_the_vacuum_eV": {"HSE06": -6.89, "screened hybrid": -6.98, "r²SCAN+rVV10": -6.97, "rev-vdW-DF2": -6.91, "r²SCAN+rVV10 with spin–orbit coupling": -6.97}, "above_the_valence_band_eV": {"HSE06": 0.17, "screened hybrid": 0.52, "r²SCAN+rVV10": -0.26, "rev-vdW-DF2": -0.39, "r²SCAN+rVV10 with spin–orbit coupling": -0.33}, "below_the_conduction_band_eV": {"HSE06": 2.01, "screened hybrid": 2.54, "r²SCAN+rVV10": 1.89, "rev-vdW-DF2": 1.61, "r²SCAN+rVV10 with spin–orbit coupling": 1.9}, "notes_on_the_results": {"caution": ["At the charge 0, r²SCAN+rVV10 has another shape or spin than HSE06, and rev-vdW-DF2 starts from that."]}}], "agreement_of_the_methods": "HSE06, r²SCAN+rVV10 and rev-vdW-DF2 agree on the sign of the formation energy from the elements, and span 0.43 eV, or 8% of the largest. HSE06, screened hybrid, r²SCAN+rVV10 and rev-vdW-DF2 agree on its charge at mid-gap. From the vacuum, the 2 functionals' (+2/+1) levels span 0.15 eV, or 7% of HSE06's gap. From the vacuum, the 2 functionals' (+1/0) levels span 0.03 eV, or 1% of HSE06's gap. From the vacuum, the 4 functionals' (0/-1) levels span 0.28 eV, or 13% of HSE06's gap. From the vacuum, the 4 functionals' (-1/-2) levels span 0.23 eV, or 11% of HSE06's gap. From the vacuum, the 4 functionals' (+2/0) levels span 0.09 eV, or 4% of HSE06's gap.", "states": [{"charge": 2, "method": "HSE06", "net_spin_μB": 0, "structure": "One S lies 1.42 Å along the normal and 0.79 Å sideways from a site of Hf, with 1 S at 2.07 Å and 1 Ge at 2.24 Å. From it, that site's other neighbours are 4 S at 3.20, 3.43, 3.70 and 3.76 Å. One Ge lies 0.76 Å along the normal and 0.14 Å sideways from a site of Hf, with 4 S at 2.21 (×2) and 2.24 (×2) Å. A site of S is empty, and around it Hf–Hf is 4.19 Å, against 3.65 Å in the perfect sheet. Those two sites are 2.55 Å apart. The sheet bends by 0.2 Å across the cell.", "Bader_charges_e": ["S -0.40", "Ge +1.49"], "one_electron_levels_in_the_gap_eV": {"HSE06": [], "r²SCAN+rVV10 with spin–orbit coupling": ["1.48 (×2): empty"]}, "charge_correction_eV": 1.9, "nearest_atoms": ["S 0.15 0.49 1.42", "Ge 0.77 0.30 -0.73", "S 0.60 2.51 1.56", "S 2.68 1.27 -1.25", "S 0.94 -1.82 -1.36", "S -0.92 1.39 -1.71", "Hf -2.90 0.46 -0.23", "Hf -0.90 -3.22 -0.19", "S 2.97 -0.98 1.74", "S -2.58 -1.77 -1.35", "S -2.77 2.43 1.25", "S -4.46 -0.69 1.33", "S -2.67 -3.91 1.40", "S 0.82 -3.94 1.44", "Hf 4.55 0.15 0.33", "Hf 2.84 -2.88 0.26", "Hf -1.01 3.60 -0.21", "Hf 2.76 3.48 0.14"], "next_states_found": [{"higher_by_eV": {"HSE06": 0.06}, "net_spin_μB": 0, "structure": "One S lies 1.10 Å inwards and 0.63 Å sideways from a site of S, with 1 S at 2.09 Å, 1 Ge at 2.29 Å and 2 Hf at 2.68 and 2.89 Å. One Ge lies 0.72 Å along the normal and 0.71 Å sideways from a site of Hf, with 4 S at 2.18, 2.20, 2.22 and 2.29 Å and 2 Hf at 3.26 Å. From it, that site's other neighbours are 2 S at 3.16 and 3.90 Å. Those two sites are 2.54 Å apart. The sheet bends by 0.4 Å across the cell."}]}, {"charge": 1, "method": "HSE06", "net_spin_μB": 1, "structure": "One Ge lies 0.70 Å along the normal and 0.39 Å sideways from a site of Hf, with 4 S at 2.22, 2.25 (×2) and 2.26 Å and 2 Hf at 3.42 and 3.45 Å. From it, that site's other neighbours are 2 S at 3.45 and 3.48 Å. The sheet bends by 0.2 Å across the cell.", "largest_moments_μB": ["S 0.65", "S 0.08", "S 0.08"], "Bader_charges_e": ["Ge +1.50"], "one_electron_levels_in_the_gap_eV": {"HSE06": ["2.09: up, empty, 49% on Hf, 45% on S, 6% on Ge", "0.74: down, empty, 88% on S, 11% on Hf", "2.11: down, empty, 49% on Hf, 45% on S, 6% on Ge"]}, "charge_correction_eV": 0.47, "nearest_atoms": ["Ge 0.00 0.00 -0.65", "S 1.90 1.15 -0.97", "S -1.20 -0.59 1.17", "S 0.40 -2.00 -1.52", "S -1.52 1.30 -1.66", "S 2.25 -1.01 1.76", "S 0.18 2.65 1.60", "Hf -1.50 -3.00 0.02", "Hf -3.40 0.25 -0.08", "Hf 3.93 0.11 0.45", "Hf 2.22 -2.92 0.28", "Hf 2.13 3.47 0.18", "Hf -1.52 3.48 -0.14", "S -3.28 -1.89 -1.44"]}, {"charge": 0, "method": "HSE06", "net_spin_μB": 0, "structure": "One Ge lies 0.68 Å along the normal and 0.30 Å sideways from a site of Hf, with 4 S at 2.24 (×2), 2.26 and 2.28 Å and 2 Hf at 3.48 Å. From it, that site's other neighbours are 2 S at 3.36 Å. The sheet bends by 0.2 Å across the cell.", "Bader_charges_e": ["Ge +1.49"], "one_electron_levels_in_the_gap_eV": {"HSE06": ["2.10: empty, 47% on Hf, 46% on S, 7% on Ge"], "r²SCAN+rVV10 with spin–orbit coupling": ["0.98 (×2): empty"]}, "nearest_atoms": ["Ge 0.00 0.00 0.59", "S 0.00 -1.43 -1.19", "S 0.00 2.21 1.06", "S 1.91 -0.72 1.52", "S -1.91 -0.72 1.52", "S 2.04 1.34 -1.72", "S -2.04 1.34 -1.72", "Hf 1.87 -2.87 0.01", "Hf -1.87 -2.87 0.01", "Hf -1.89 3.36 -0.40", "Hf 1.88 3.36 -0.40", "Hf 3.67 0.37 -0.21", "Hf -3.67 0.37 -0.21"], "next_states_found": [{"higher_by_eV": {"HSE06": 0.04}, "net_spin_μB": 0, "structure": "One Ge lies on a site of Hf, with 6 S at 2.43 Å."}]}, {"charge": -1, "method": "HSE06", "net_spin_μB": 1, "structure": "One Ge lies on a site of Hf, with 6 S at 2.50 Å.", "largest_moments_μB": ["Ge 0.19", "S 0.05", "S 0.05", "S 0.05", "S 0.05", "S 0.05", "S 0.05"], "Bader_charges_e": ["Ge +1.29"], "one_electron_levels_in_the_gap_eV": {"HSE06": ["0.98: up, filled, 52% on S, 30% on Hf, 18% on Ge", "1.52: down, empty, 49% on S, 35% on Hf, 17% on Ge"], "r²SCAN+rVV10 with spin–orbit coupling": ["0.72: filled", "0.94: empty"]}, "charge_correction_eV": 0.48, "nearest_atoms": ["Ge 0.00 0.00 0.00", "S 1.80 1.04 -1.39", "S -1.80 1.04 -1.40", "S 0.00 -2.07 -1.40", "S -1.80 -1.04 1.40", "S 1.80 -1.04 1.41", "S 0.00 2.08 1.41", "Hf -1.81 3.13 0.01", "Hf 1.81 -3.13 0.01", "Hf 1.81 3.13 0.01", "Hf -1.81 -3.13 0.00", "Hf 3.61 0.00 0.01", "Hf -3.61 0.00 0.00"]}, {"charge": -2, "method": "HSE06", "net_spin_μB": 0, "structure": "One Ge lies on a site of Hf, with 6 S at 2.62 Å and 6 Hf at 3.60 Å.", "Bader_charges_e": ["Ge +1.03"], "one_electron_levels_in_the_gap_eV": {"HSE06": ["0.81: filled, 54% on S, 26% on Hf, 20% on Ge"], "r²SCAN+rVV10 with spin–orbit coupling": ["0.67 (×2): filled"]}, "charge_correction_eV": 1.9, "nearest_atoms": ["Ge 0.00 0.00 0.01", "S 1.90 1.10 -1.41", "S 0.00 -2.19 -1.42", "S -1.90 1.10 -1.41", "S 1.90 -1.10 1.43", "S -1.91 -1.10 1.43", "S 0.00 2.20 1.44", "Hf 1.80 -3.12 0.01", "Hf 3.60 0.00 0.01", "Hf -1.81 -3.12 0.01", "Hf -1.80 3.12 0.01", "Hf 1.80 3.12 0.01", "Hf -3.61 0.00 0.01"]}], "lowest_neutral_shapes_of_the_search": [{"method": "r²SCAN+rVV10, roughly, in the small cell", "above_the_lowest_eV": 0.0, "net_spin_μB": 0, "structure": "One Ge lies on a site of Hf, with 6 S at 2.43 (×4) and 2.46 (×2) Å."}, {"method": "r²SCAN+rVV10, roughly, in the small cell", "above_the_lowest_eV": 0.04, "net_spin_μB": 0, "structure": "One Ge lies 0.69 Å along the normal and 0.31 Å sideways from a site of Hf, with 4 S at 2.24 (×2), 2.28 and 2.30 Å and 2 Hf at 3.47 Å. From it, that site's other neighbours are 2 S at 3.30 and 3.32 Å."}], "run_times": ["r²SCAN+rVV10 single point in our DFT code (36 atoms): 14 s on 4 vCPUs (AMD EPYC).", "r²SCAN+rVV10 rough relaxations of the search, up to eight in turn, in our DFT code, 14 runs (36 atoms): 20 to 1,089 s each on 4 vCPUs (AMD EPYC 9755).", "relaxations with a learned potential, and not DFT (36 atoms): 5 s on one shared H100.", "r²SCAN+rVV10 single point in our DFT code, 6 runs (108 atoms): 43 to 155 s each on 16 vCPUs (AMD EPYC, AMD EPYC 9755, Intel Xeon 6975P-C).", "r²SCAN+rVV10 relaxation in our DFT code, 10 runs (108 atoms): 89 to 678 s each on 16 vCPUs (AMD EPYC 9755, Intel Xeon 6975P-C).", "HSE06 single point in our DFT code (108 atoms): 17 s on one H200.", "HSE06 relaxation in our DFT code, 11 runs (108 atoms): 13 to 38 s each on one H100.", "HSE06 search for a lower electronic state in our DFT code, 7 runs (108 atoms): 36 to 53 s each on one H100.", "r²SCAN+rVV10 search for a lower electronic state in our DFT code, 6 runs (108 atoms): 310 to 476 s each on 16 vCPUs (AMD EPYC 9755, Intel Xeon 6975P-C).", "screened hybrid single point in our DFT code (108 atoms): 38 s on one H200.", "screened hybrid single point with a search for a lower electronic state in our DFT code, 5 runs (108 atoms): 45 to 119 s each on one H100.", "rev-vdW-DF2 single point in our DFT code (108 atoms): 30 s on 16 vCPUs (AMD EPYC).", "rev-vdW-DF2 relaxation with a search for a lower electronic state in our DFT code, 5 runs (108 atoms): 113 to 468 s each on 16 vCPUs (AMD EPYC 9755, Intel Xeon Platinum 8375C).", "r²SCAN+rVV10 spin–orbit single point in our DFT code (108 atoms): 22 s on one H100.", "r²SCAN+rVV10 spin–orbit single point with a search for a lower electronic state in our DFT code, 4 runs (108 atoms): 20 to 50 s each on one H100."]}